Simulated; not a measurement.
{"formula": "LaNiCuAl", "space_group": "R3m", "property": "orbital make-up of the electronic states", "method": {"name": "r²SCAN, with Löwdin's projections of the states", "program": "our DFT code", "known_error": "In our tests on 61 crystals, our DFT code and VASP agreed within 0.05 eV on a centre and 1 point on a share nine times in ten, but another choice of orbitals often changes a share by 10 to 60% of itself, and typically moves a centre by 0.1 eV, or by 0.3 for an early metal's d and 0.7 for a metal's p."}, "notes": ["Our DFT code projects the states on free atoms' orbitals, made orthogonal by Löwdin's method, and our own script averages over energy, so counts and shares are approximate.", "A shell's centre is the mean energy of the middle 80% of its filled states, over all its element's atoms, and its marks are the means around their 10% and 90% points. Its count includes its share of the bonds, so a formally empty shell has one too.", "Energies are from the Fermi level, and states are counted down to −12 eV, or −17 for La 5d and Al 3p. A shell may have gaps between its marks, so its centre is a mean and needn't be a level. Weight in a distant band can pull a mark far out, and the centre too.", "Densities of states are of both spins, and are converged to about 5%, except beside narrow peaks and in dips. Those at the Fermi level are averaged over about 0.1 eV, so beside a steep edge they take in its tail.", "The rest of the states lies in shells that aren't named, such as most elements' outer s, or in no orbital, as between the atoms. Most metals' empty p shells aren't projected on, so their neighbours' counts and shares take in part of that weight.", "The d shell of La is wide enough to take in part of the neighbours' states, so its weight in the filled states and at the Fermi level can be too high.", "The f shell of La is empty in the free atom, so its count is mixed in from other states, and its weight in the filled states and at the Fermi level depends much on the projection."], "structure": {"cell": {"a": 4.244, "c": 14.762}, "sites": [["La", "3a", 0, 0, 0], ["Ni", "3a", 0, 0, 0.1902], ["Cu", "3a", 0, 0, 0.8037], ["Al", "3a", 0, 0, 0.5073]], "relaxed_in": "r²SCAN", "starting_structure": "a calculated one from the Alexandria database"}, "values": {"filled_shells": {"La 5d": {"electrons_per_atom": 2.2, "centre_eV": -2.24, "lower_mark_eV": -5.5, "upper_mark_eV": -0.2}, "La 4f": {"electrons_per_atom": 0.2, "centre_eV": -1.77, "lower_mark_eV": -4.0, "upper_mark_eV": -0.2}, "Ni 3d": {"electrons_per_atom": 8.9, "centre_eV": -1.85, "lower_mark_eV": -3.1, "upper_mark_eV": -1.0}, "Cu 3d": {"electrons_per_atom": 9.7, "centre_eV": -3.5, "lower_mark_eV": -4.1, "upper_mark_eV": -2.3}, "Al 3p": {"electrons_per_atom": 2.5, "centre_eV": -2.62, "lower_mark_eV": -5.1, "upper_mark_eV": -0.4}}, "states_at_the_fermi_level_per_eV_per_atom": 0.65, "mean_states_per_eV_per_atom_in_ranges_from_the_fermi_level": {"−1.5 to 0 eV": 0.71, "−0.3 to 0 eV": 0.74, "0 to 0.3 eV": 0.61, "0 to 1.5 eV": 0.7}, "shares_at_the_fermi_level_percent": {"La 5d": 36, "Al 3p": 23, "Ni 3d": 21, "Cu 3d": 5, "La 4f": 3, "the rest": 13}, "states_at_the_fermi_level_per_eV_per_atom_of_its_element": {"La 5d": 0.94, "La 4f": 0.079, "Ni 3d": 0.54, "Cu 3d": 0.12, "Al 3p": 0.6}}, "ground_state": {"method": "r²SCAN", "program": "our DFT code", "energy_above_hull_meV_per_atom": 23, "magnetic_order": "none"}, "notes_on_the_results": {"notes": ["Within 1.5 eV of the Fermi level the density of states, per eV and atom and averaged over about 0.1 eV, is highest (1.90) at the lower end of that range. Within 1.5 eV of the Fermi level it is lowest (0.46) at −0.60 eV."]}, "run_times": {"this_property": ["Our DFT code, r²SCAN single point with density of states (4 atoms, 10×10×10 k-mesh, 18×18×18 k-mesh for the density of states): 56 s on 4 vCPUs (AMD EPYC)."]}}